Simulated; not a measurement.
{"formula": "Np2AmO6", "space_group": "P-3m1", "property": "plasma frequency and Fermi velocity", "method": {"name": "r²SCAN+U (U = 1 eV on Np)", "program": "The DFT code and BoltzTraP2 26.3.1", "known_error": "In our tests on 28 metals, its plasma frequencies missed the measured ones by 13% in the median and were mostly too high, most of all in the magnets Fe and FeSn, at 1.7 and 2.6 times the measured."}, "notes": ["BoltzTraP2 interpolated the bands from 449 irreducible k-points. The sums over the Fermi surface are at 300 K, without spin–orbit coupling. The plasma frequency is Drude's, unscreened. All electrons are taken to have one mean free path λ, which isn't calculated. Correlations that make electrons heavier are left out.", "In reality an actinide's 5f bands are much changed by spin–orbit coupling and by correlation, which are left out, so these figures are only a rough guide wherever those bands reach the Fermi level.", "These figures depend on the U, and this method can leave a real Mott insulator metallic.", "These are the figures of the magnetic order that is given, and can change much with that order.", "The remaining notes are on the crystal's structure and ground state.", "Nearly all the compounds of Am from which the hull is built are copies of like elements' compounds, so a missing competing phase is likelier than usual.", "A partly filled 5f shell has several states in r²SCAN, and a calculation can end in one that is up to 0.1 eV per atom above the lowest, with another gap and another ranking of the magnetic orders. In our tests against measurement, r²SCAN bound trivalent americium too weakly, by about 0.8 eV for each Am atom, and tetravalent by 0.4. So it can make americium divalent where it really isn't.", "The ground state's moments on neptunium and americium are the spins alone, without the orbital moments that spin–orbit coupling brings. The real moments on neptunium and americium, and their order, may be quite different, or they may vanish.", "r²SCAN+U can choose the wrong magnetic order, or give one to a crystal that really has none."], "caution": "The crystal's structure or ground state is in some doubt; see the notes after the results.", "structure": {"cell": {"a": 3.8, "c": 9.54}, "sites": [["Np", "2d", "1/3", "2/3", 0.3319], ["Am", "1a", 0, 0, 0], ["O", "2c", 0, 0, 0.2524], ["O", "2d", "1/3", "2/3", 0.0851], ["O", "2d", "1/3", "2/3", 0.5832]], "relaxed_in": "r²SCAN+U (U = 1 eV on Np)", "starting_structure": "a guess, made by putting other elements into another crystal's structure, with its cell estimated from like compounds, by learned potentials and a fit to DFT's volumes"}, "values": {"plasma_frequency_eV": 1.29, "rms_fermi_velocity_1e5_m_per_s": 1.89, "resistivity_times_mean_free_path_1e-16_ohm_m2": 57.7, "lowest_plasma_frequency_eV": 0.46, "highest_plasma_frequency_eV": 1.54, "resistivity_times_mean_free_path_along_best_axis_1e-16_ohm_m2": 40.5, "resistivity_times_mean_free_path_along_worst_axis_1e-16_ohm_m2": 374, "spin_polarisation_of_current_percent": 100}, "ground_state": {"method": "r²SCAN+U", "program": "dft", "energy_above_hull_meV_per_atom": 6, "magnetic_order": "ferromagnetic", "kind_of_order_is_decided_in_this_method": false}, "notes_on_the_results": {"notes": ["The plasma frequency is 1.54 eV in the ab plane and 0.46 along c, with a root mean square of 1.29.", "The resistivity times λ is 40.5 × 10⁻¹⁶ Ω m² in the ab plane and 374 along c, with a harmonic mean of 57.7.", "The mean plasma frequency is 1.29 eV for the majority spin and 0.00 eV for the minority spin, which add in squares. In these sums the two spins have 0.24 and 0.00 states per eV and atom. With one relaxation time, the current's spin polarisation is 100%, in favour of the majority spin.", "The remaining notes are on the crystal's structure and ground state.", "The magnetic order is undecided, since the lowest states are too close to rank with confidence.", "r²SCAN puts the filled 5f levels of americium too high and the empty ones too low, which can close a gap, and then makes its magnetic order unreliable. Such salts are usually insulators, so the real crystal may well have a gap."]}, "run_times": {"this_property": ["r²SCAN+U single point with band energies, 5 runs (9 atoms, 900 k-points, spin-polarised): from 34 s (bands at 204 k-points) to 2.1 min (bands at 449 k-points) on 16 vCPUs, summing to 5.3 min.", "BoltzTraP2, band interpolation and Boltzmann transport, 3 runs (9 atoms, 5 bands): from 4 s (69 irreducible k-points) to 4 s (449 irreducible k-points) on 4 vCPUs (AMD EPYC), summing to 12 s.", "Together these used 86 vCPU-minutes."]}}